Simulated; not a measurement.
{"material": "amorphous SiO₂/largely crystalline HfO₂ with an oxide layer of Te", "family": "dipole layers between amorphous silica and largely crystalline hafnia", "design": {"dopant": "Te", "codopant": null, "share": 50}, "added_cations_1e14_per_cm2": {"Te": 7.26}, "method": "Learned potentials made this structure. NEP89 quenched the two films, and PET-MAD relaxed them, and then, with every mass set to 25 u, melted the middle of the stack at 5000 K, held it at 3200 K for 4.5 ps, cooled it to 1400 K in 9 ps and then to 100 K, and relaxed it. r²SCAN at 500 eV (PAW, Γ point, dipole correction) then relaxed it for up to 12 steps, towards 0.12 eV/Å. Atoms tagged 0 stayed where the potentials put them, and those tagged 2 moved as one body. The undoped stacks' and crystalline oxides' values were calculated beforehand in the DFT code, with the same PAW files. A threshold shift is the vacuum step of a blank, which is the same stack with a layer of HfO₂, less this stack's.", "check_against_measurements": "This method missed its check: for six elements, differences between mean shifts were 0.32 V off, where 0.25 was allowed and predicting no change gives 0.44. That supports a large change's direction, and not its size. The other quantities are unchecked. No measured shift was compared for Te.", "limits": "There is no silicon channel, gate metal or fixed charge, and the layer was put at the interface by hand. The potentials have no explicit long-range electrostatics. PET-MAD's energies favour large dipoles more than r²SCAN's do, so it probably exaggerates differences between layers. The slab's free faces can set its gap. The melt's height is fixed by an assumed volume for each oxide, which the added thickness mostly repeats.", "note": "This is one small glass. Its step scatters from glass to glass by 0.6 to 1.2 V, depending on the layer, so only the mean of many is a prediction. A state's shares are as the DFT code divides it among the atoms, and another division would give other shares.", "zero_of_the_shifts": "The blank only adds HfO₂ to HfO₂, which should shift nothing, yet its vacuum step lies 0.26 ± 0.05 V from that of the stack with no layer, for an unknown cause. So the zero of these shifts is unsure by about that much, and those from the blank were mostly more negative than the measured ones.", "threshold_shift_of_all_cells_V": {"mean": -0.907, "standard_error": 0.072, "cells": 128, "mean_from_the_stack_with_no_layer": -0.642}, "r2SCAN": {"vacuum_step_hafnia_less_silica_eV": -1.875, "slab_gap_eV": 3.315, "highest_filled_state_shares": {"O": 0.76, "Si": 0.04, "Hf": 0.0, "Te": 0.2}, "lowest_empty_state_shares": {"O": 0.43, "Si": 0.0, "Hf": 0.06, "Te": 0.5}, "threshold_shift_V": 0.252, "largest_force_left_eV_per_angstrom": 0.575, "dopants": {"Te": {"effective_coordination_number": 3.39, "oxygen_bond_angstrom": 1.944, "share_of_its_oxygens_on_Si": 0.4, "share_of_its_oxygens_on_Hf": 0.4}}, "Si_O_Si_bridges": 42, "oxygens_on_one_Si": 12, "O_O_bonds": 0}, "structure_from_the_learned_potentials": {"cell_angstrom": [10.5, 10.5, 30.0], "elements": "O Si O Si O O O Si Si Si Si O O O O O O O Si O O O O O O O O Si Si O O O Si Si Si Si O O O O O Si O Si Si O O Si O O O Si Si Si O O Si O O O O O O O O O O Si Si O O Si O O O O Hf O Hf O Hf O O O O O O O Hf O O O O Hf O Hf Hf Hf Hf Hf O O O O O O O O Hf Hf O O O O O O O O Hf Hf O O Hf O Hf O O Hf O Hf O Hf O O Hf O Hf O Hf Hf O Hf O O Te Te O Te Te O O O O Te O O O O Te O O O O O Te O Te O", "tags": "111000110111011110001100110111010010110011110001111000000001000001000001122112111111121221121221221122221211112111222112122222222112112122121122111111111111111111111111", "positions_angstrom": [[8.609, 5.128, 12.739], [6.602, 2.79, 15.452], [6.22, 2.695, 9.579], [8.991, 2.382, 6.423], [5.299, 9.043, 7.322], [9.316, 6.219, 5.337], [5.855, 1.795, 14.476], [9.865, 1.266, 13.748], [4.609, 7.704, 7.905], [1.91, 5.14, 11.214], [7.72, 1.341, 11.744], [1.932, 0.319, 10.673], [9.418, 9.768, 7.685], [0.785, 0.875, 13.062], [6.892, 5.708, 9.745], [1.781, 6.753, 10.81], [4.329, 5.15, 9.652], [3.86, 3.095, 8.211], [1.38, 1.75, 6.782], [6.755, 5.609, 5.33], [3.153, 4.934, 12.224], [4.87, 7.627, 9.502], [10.026, 8.776, 5.336], [5.055, 3.831, 6.071], [8.67, 0.624, 12.822], [8.354, 1.191, 10.239], [8.08, 2.36, 7.777], [5.427, 6.236, 10.182], [9.671, 5.58, 11.64], [0.024, 8.616, 9.848], [10.437, 7.407, 7.535], [2.238, 5.952, 14.635], [5.292, 5.45, 6.003], [2.692, 6.386, 6.354], [2.811, 1.099, 9.539], [8.342, 5.941, 8.963], [4.41, 8.282, 14.409], [9.418, 5.408, 10.031], [0.071, 2.704, 6.696], [8.96, 0.892, 5.719], [1.968, 4.275, 9.842], [1.872, 10.48, 12.26], [0.524, 4.742, 11.941], [0.674, 7.913, 11.16], [9.948, 10.167, 6.186], [8.339, 5.241, 7.522], [8.464, 3.611, 5.504], [7.364, 1.646, 9.028], [9.952, 7.16, 11.924], [1.346, 8.926, 12.227], [7.369, 2.891, 12.005], [4.161, 2.634, 6.688], [5.199, 0.071, 7.837], [8.218, 5.172, 5.903], [0.951, 0.298, 6.184], [2.693, 2.35, 6.017], [10.4, 7.28, 5.904], [2.547, 5.174, 7.447], [3.906, 0.121, 8.816], [6.108, 0.82, 11.637], [8.208, 7.57, 8.804], [5.4, 6.366, 7.37], [3.919, 6.022, 5.32], [6.625, 0.3, 8.545], [1.715, 1.569, 8.346], [3.664, 2.086, 10.532], [4.995, 1.237, 6.711], [9.597, 8.398, 8.535], [3.162, 4.442, 8.775], [3.12, 7.67, 7.248], [1.366, 6.71, 5.502], [8.909, 4.24, 14.068], [3.863, 0.066, 15.978], [1.701, 9.715, 24.676], [1.702, 6.217, 24.68], [10.391, 4.496, 19.092], [3.783, 4.458, 20.53], [1.7, 2.715, 24.676], [9.263, 1.199, 17.142], [10.462, 6.228, 20.994], [3.846, 1.069, 20.528], [4.975, 5.605, 14.37], [2.646, 2.657, 20.698], [5.191, 6.182, 20.963], [5.224, 2.742, 21.002], [4.106, 4.468, 22.667], [7.496, 3.985, 14.779], [9.356, 4.473, 22.665], [2.852, 7.966, 24.252], [5.244, 9.774, 20.955], [10.447, 9.658, 20.993], [9.36, 7.965, 22.667], [2.706, 9.882, 20.449], [2.848, 0.966, 24.249], [6.627, 0.968, 22.863], [1.23, 6.169, 19.229], [0.266, 9.715, 23.147], [5.517, 6.217, 23.151], [3.769, 7.931, 20.531], [9.11, 7.917, 20.555], [9.353, 0.972, 22.664], [1.381, 4.468, 22.862], [9.392, 9.719, 24.615], [9.39, 2.72, 24.616], [7.895, 6.274, 20.744], [9.394, 6.217, 24.622], [7.672, 4.447, 19.01], [5.275, 7.982, 19.173], [1.138, 9.516, 19.147], [9.051, 4.496, 20.575], [6.631, 4.468, 22.861], [2.42, 4.475, 18.952], [10.452, 2.711, 20.957], [0.469, 2.374, 17.221], [4.102, 0.967, 22.666], [6.953, 6.217, 24.679], [4.143, 9.718, 24.624], [9.716, 2.878, 13.756], [6.573, 2.772, 19.39], [8.098, 0.968, 24.248], [9.108, 9.694, 17.447], [4.143, 6.215, 24.62], [8.102, 7.966, 24.25], [1.386, 7.966, 22.86], [2.849, 4.465, 24.25], [6.95, 2.719, 24.677], [6.633, 7.966, 22.862], [5.513, 2.718, 23.15], [6.952, 9.716, 24.677], [9.159, 0.982, 20.584], [5.386, 3.599, 16.313], [5.514, 9.716, 23.151], [7.91, 2.735, 20.906], [7.912, 9.668, 20.62], [0.263, 2.718, 23.147], [1.419, 10.033, 17.154], [8.1, 4.468, 24.25], [1.377, 0.966, 22.86], [1.136, 2.859, 19.18], [0.265, 6.218, 23.151], [5.163, 4.43, 19.04], [6.427, 6.109, 19.258], [4.108, 7.973, 22.669], [4.14, 2.717, 24.619], [5.408, 2.652, 11.345], [6.36, 9.755, 19.281], [1.035, 6.166, 17.137], [4.772, 10.165, 14.347], [4.692, 5.356, 16.301], [5.383, 6.43, 11.805], [2.447, 7.883, 18.971], [2.675, 6.194, 20.788], [9.752, 0.722, 15.247], [3.875, 6.622, 13.117], [6.167, 6.21, 17.075], [3.271, 0.104, 13.104], [9.892, 5.119, 15.075], [7.825, 7.663, 18.647], [8.024, 8.286, 16.8], [6.502, 9.287, 16.62], [5.309, 1.041, 19.09], [10.439, 7.897, 19.057], [7.583, 2.16, 16.595], [7.97, 1.259, 18.917], [2.223, 1.128, 16.581], [2.734, 1.531, 18.395], [0.651, 6.556, 15.376], [0.057, 0.88, 19.122]]}, "structure_after_r2SCAN": {"cell_angstrom": [10.5, 10.5, 30.0], "elements": "O Si O Si O O O Si Si Si Si O O O O O O O Si O O O O O O O O Si Si O O O Si Si Si Si O O O O O Si O Si Si O O Si O O O Si Si Si O O Si O O O O O O O O O O Si Si O O Si O O O O Hf O Hf O Hf O O O O O O O Hf O O O O Hf O Hf Hf Hf Hf Hf O O O O O O O O Hf Hf O O O O O O O O Hf Hf O O Hf O Hf O O Hf O Hf O Hf O O Hf O Hf O Hf Hf O Hf O O Te Te O Te Te O O O O Te O O O O Te O O O O O Te O Te O", "tags": "111000110111011110001100110111010010110011110001111000000001000001000001122112111111121221121221221122221211112111222112122222222112112122121122111111111111111111111111", "positions_angstrom": [[8.425, 4.972, 12.475], [6.223, 2.778, 14.933], [6.221, 2.672, 9.653], [8.991, 2.382, 6.423], [5.299, 9.043, 7.322], [9.316, 6.219, 5.337], [5.204, 2.208, 13.861], [9.734, 1.108, 13.577], [4.609, 7.704, 7.905], [1.802, 5.039, 11.158], [7.627, 1.16, 11.673], [1.901, 0.177, 10.569], [9.418, 9.768, 7.685], [0.662, 0.9, 12.832], [6.906, 5.708, 9.774], [1.681, 6.668, 10.818], [4.303, 5.158, 9.653], [3.86, 3.095, 8.211], [1.38, 1.75, 6.782], [6.755, 5.609, 5.33], [3.054, 4.823, 12.151], [4.88, 7.616, 9.504], [10.026, 8.776, 5.336], [5.055, 3.831, 6.071], [8.56, 0.365, 12.716], [8.344, 1.154, 10.208], [8.08, 2.36, 7.777], [5.422, 6.215, 10.175], [9.606, 5.483, 11.556], [-0.028, 8.574, 9.878], [10.437, 7.407, 7.535], [1.953, 5.9, 14.505], [5.292, 5.45, 6.003], [2.692, 6.386, 6.354], [2.793, 1.071, 9.531], [8.342, 5.941, 8.963], [4.12, 8.266, 14.321], [9.475, 5.388, 9.94], [0.071, 2.704, 6.696], [8.96, 0.892, 5.719], [1.92, 4.224, 9.779], [1.748, 10.414, 12.15], [0.433, 4.624, 11.903], [0.584, 7.834, 11.173], [9.948, 10.167, 6.186], [8.339, 5.241, 7.522], [8.464, 3.611, 5.504], [7.338, 1.662, 9.024], [9.876, 7.048, 11.941], [1.216, 8.866, 12.234], [7.328, 2.68, 12.118], [4.161, 2.634, 6.688], [5.199, 0.071, 7.837], [8.218, 5.172, 5.903], [0.951, 0.298, 6.184], [2.693, 2.35, 6.017], [10.4, 7.28, 5.904], [2.547, 5.174, 7.447], [3.906, 0.121, 8.816], [6.016, 0.701, 11.548], [8.208, 7.57, 8.804], [5.4, 6.366, 7.37], [3.919, 6.022, 5.32], [6.625, 0.3, 8.545], [1.715, 1.569, 8.346], [3.58, 2.049, 10.573], [4.995, 1.237, 6.711], [9.597, 8.398, 8.535], [3.162, 4.442, 8.775], [3.12, 7.67, 7.248], [1.366, 6.71, 5.502], [8.646, 4.093, 13.825], [3.415, 0.071, 15.905], [0.778, 9.733, 24.257], [0.779, 6.235, 24.262], [9.59, 4.508, 18.687], [2.939, 4.467, 20.129], [0.777, 2.732, 24.258], [8.754, 1.128, 16.704], [9.572, 6.225, 20.604], [2.988, 1.106, 20.078], [4.675, 5.433, 14.266], [1.777, 2.682, 20.358], [4.312, 6.186, 20.561], [4.347, 2.781, 20.573], [3.183, 4.485, 22.248], [7.223, 4.024, 14.571], [8.433, 4.491, 22.247], [1.929, 7.984, 23.833], [4.355, 9.779, 20.504], [9.519, 9.661, 20.566], [8.437, 7.983, 22.248], [1.828, 9.921, 20.05], [1.926, 0.983, 23.83], [5.704, 0.986, 22.445], [0.423, 6.163, 18.844], [-0.657, 9.733, 22.728], [4.594, 6.235, 22.732], [2.91, 7.951, 20.13], [8.245, 7.917, 20.147], [8.43, 0.99, 22.245], [0.458, 4.485, 22.443], [8.47, 9.737, 24.196], [8.468, 2.737, 24.198], [7.023, 6.292, 20.396], [8.471, 6.235, 24.204], [6.866, 4.502, 18.62], [4.45, 7.978, 18.788], [0.268, 9.484, 18.759], [8.22, 4.513, 20.16], [5.708, 4.486, 22.442], [1.633, 4.481, 18.549], [9.563, 2.744, 20.542], [-0.135, 2.391, 16.841], [3.18, 0.984, 22.248], [6.03, 6.234, 24.261], [3.22, 9.736, 24.206], [9.458, 2.702, 13.688], [5.764, 2.817, 18.954], [7.175, 0.985, 23.83], [8.622, 9.643, 17.234], [3.22, 6.232, 24.201], [7.18, 7.984, 23.832], [0.463, 7.984, 22.442], [1.926, 4.482, 23.832], [6.027, 2.737, 24.259], [5.71, 7.983, 22.444], [4.59, 2.736, 22.732], [6.029, 9.733, 24.258], [8.312, 1.043, 20.118], [5.307, 3.415, 16.238], [4.591, 9.734, 22.733], [7.025, 2.731, 20.498], [7.002, 9.746, 20.109], [-0.66, 2.735, 22.729], [0.935, 10.033, 16.915], [7.178, 4.485, 23.831], [0.454, 0.984, 22.441], [0.35, 2.883, 18.788], [-0.658, 6.236, 22.732], [4.34, 4.449, 18.611], [5.599, 6.14, 18.898], [3.185, 7.99, 22.251], [3.217, 2.734, 24.2], [5.352, 2.57, 11.454], [5.482, 9.746, 18.822], [0.41, 6.262, 16.786], [4.456, 10.084, 14.337], [4.16, 4.97, 16.077], [5.317, 6.363, 11.804], [1.611, 7.896, 18.616], [1.812, 6.198, 20.412], [9.758, 0.455, 15.043], [3.717, 6.493, 12.972], [5.349, 6.195, 16.795], [3.106, 0.053, 13.027], [9.658, 5.009, 14.771], [7.033, 7.684, 18.29], [7.63, 8.197, 16.503], [6.214, 9.198, 15.982], [4.592, 1.062, 18.738], [9.604, 7.821, 18.684], [7.21, 1.682, 15.629], [7.306, 1.482, 18.346], [1.708, 1.086, 16.267], [2.102, 1.628, 18.077], [0.284, 6.53, 14.98], [-0.655, 0.919, 18.763]]}, "run_times": ["melt and quench of 2 cells with the learned potential PET-MAD, 64 runs (168 atoms): 2,813 to 6,024 s each on 4 vCPUs (AMD EPYC, Intel Xeon).", "r²SCAN relaxation, 128 runs (168 atoms): 122 to 810 s each on 16 vCPUs (AMD EPYC, Intel Xeon).", "HSE06 single point, 4 runs (168 atoms): 427 to 714 s each on 16 vCPUs (AMD EPYC, Intel Xeon)."]}